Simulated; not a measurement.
{"formula": "KLiN2H4S2O6", "space_group": "P2_1", "property": "elastic stiffness", "method": {"name": "r²SCAN, from the stresses under strains of about 1% with the atoms relaxed, at 0 K", "program": "dft", "known_error": "In our tests of r²SCAN on semiconductors and insulators without moments, the bulk modulus was typically 6% from the measured one (167 crystals), and the shear modulus 4%, mostly too high (57)."}, "notes": ["The constants are the independent ones, in Voigt's notation, with x along a and y in the plane of a and b.", "The first three moduli are a polycrystal's, as Hill's means of Reuss's and Voigt's bounds, and they give the sound speeds and the Debye temperature. The hydrostatic bulk modulus is a single crystal's, in the limit of zero pressure. The minimum conductivity is Cahill's estimate of what vibrations alone would carry in the same solid fully disordered, at high temperature, and isn't the crystal's.", "An elastically stable crystal can still have unstable vibrations.", "The remaining notes are on the crystal's structure and ground state.", "The gap in r²SCAN is typically 20 to 30% too narrow, by our tests."], "structure": {"cell": {"a": 5.18, "b": 8.461, "c": 8.836, "beta": 105.15}, "sites": [["K", "2a", 0.2039, 0, 0.0379], ["Li", "2a", 0.0979, 0.6892, 0.6581], ["N", "2a", 0.4128, 0.3092, 0.7375], ["N", "2a", 0.4462, 0.4518, 0.4266], ["H", "2a", 0.3268, 0.5476, 0.4291], ["H", "2a", 0.3569, 0.9827, 0.5408], ["H", "2a", 0.46, 0.3397, 0.6356], ["H", "2a", 0.4897, 0.2011, 0.7771], ["S", "2a", 0.0857, 0.308, 0.7055], ["S", "2a", 0.3608, 0.3701, 0.25], ["O", "2a", 0.0022, 0.4734, 0.6789], ["O", "2a", 0.0339, 0.7116, 0.4337], ["O", "2a", 0.0334, 0.243, 0.8465], ["O", "2a", 0.0777, 0.3307, 0.2264], ["O", "2a", 0.4033, 0.4822, 0.1333], ["O", "2a", 0.4727, 0.7288, 0.738]], "relaxed_in": "r²SCAN", "starting_structure": "a measured one from the Crystallography Open Database"}, "values": {"bulk_modulus_GPa": 24.7, "shear_modulus_GPa": 13.7, "young_modulus_GPa": 34.8, "poisson_ratio": 0.27, "elastically_stable": true, "elastic_constants_GPa": {"C11": 38.5, "C12": 16.8, "C13": 14.8, "C22": 46.6, "C23": 18.6, "C33": 38.6, "C44": 16.0, "C55": 14.2, "C66": 14.7, "C15": 1.7, "C25": 1.0, "C35": 0.0, "C46": -1.7}, "density_g_per_cm3": 2.12, "hydrostatic_bulk_modulus_GPa": 24.5, "bulk_modulus_bounds_GPa": [24.5, 24.9], "shear_modulus_bounds_GPa": [13.6, 13.9], "universal_anisotropy_index": 0.12, "bulk_over_shear_modulus": 1.8, "young_moduli_along_x_y_z_GPa": [30.2, 34.8, 29.1], "linear_compressibilities_along_x_y_z_per_TPa": [16.1, 9.71, 15.1], "longitudinal_sound_speed_km_per_s": 4.51, "transverse_sound_speed_km_per_s": 2.55, "mean_sound_speed_km_per_s": 2.83, "debye_temperature_K": 372, "minimum_lattice_thermal_conductivity_W_per_m_K": 1.0}, "ground_state": {"method": "r²SCAN", "program": "dft", "energy_above_hull_meV_per_atom": 74, "magnetic_order": "none"}, "run_times": {"this_property": ["r²SCAN relaxation in a fixed cell for the elastic constants, 9 runs (32 atoms, 48 k-points): from 28 s (6 steps) to 51 s (7 steps) on 16 vCPUs (AMD EPYC), summing to 6.1 min."]}}